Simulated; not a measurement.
{"formula": "Au2ZnSn", "space_group": "Pmmn", "property": "plasma frequency and Fermi velocity", "method": {"name": "r²SCAN", "program": "The DFT code and BoltzTraP2 26.3.1", "known_error": "In our tests on 28 metals, its plasma frequencies missed the measured ones by 13% in the median and were mostly too high, most of all in the magnets Fe and FeSn, at 1.7 and 2.6 times the measured."}, "notes": ["BoltzTraP2 interpolated the bands from 1408 irreducible k-points. The sums over the Fermi surface are at 300 K, without spin–orbit coupling. The plasma frequency is Drude's, unscreened. All electrons are taken to have one mean free path λ, which isn't calculated. Correlations that make electrons heavier are left out."], "values": {"plasma_frequency_eV": 6.8, "rms_fermi_velocity_1e5_m_per_s": 10.7, "resistivity_times_mean_free_path_1e-16_ohm_m2": 11.7, "lowest_plasma_frequency_eV": 6.11, "highest_plasma_frequency_eV": 7.48, "resistivity_times_mean_free_path_along_best_axis_1e-16_ohm_m2": 10.1, "resistivity_times_mean_free_path_along_worst_axis_1e-16_ohm_m2": 13.7}, "structure": {"origin_choice": 2, "cell": {"a": 4.376, "b": 5.677, "c": 6.485}, "sites": [["Au", "4e", 0.25, 0.5054, 0.2217], ["Zn", "2a", 0.25, 0.25, 0.8772], ["Sn", "2b", 0.25, 0.75, 0.6177]], "relaxed_in": "r²SCAN", "starting_structure": "a calculated one from the Alexandria database"}, "ground_state": {"method": "r²SCAN", "program": "dft", "energy_above_hull_meV_per_atom": 43, "magnetic_order": "none"}, "notes_on_the_results": {"notes": ["The plasma frequency is 7.48 eV along a, 6.75 along c and 6.11 along b, with a root mean square of 6.80. On their own k-mesh, these sums have 0.31 states per eV and atom at the Fermi level.", "The resistivity times λ is 10.1 × 10⁻¹⁶ Ω m² along a, 11.9 along c and 13.7 along b, with a harmonic mean of 11.7."]}, "run_times": {"this_property": ["r²SCAN single point with band energies (8 atoms, 280 k-points, bands at 90 k-points): 21 s on 4 vCPUs (AMD EPYC).", "r²SCAN single point with band energies, 7 runs (8 atoms, 280 k-points): from 11 s (bands at 216 k-points) to 15 s (bands at 320 k-points) on 16 vCPUs (AMD EPYC), summing to 92 s.", "BoltzTraP2, band interpolation and Boltzmann transport, 4 runs (8 atoms, 6 bands): from 11 s (90 irreducible k-points) to 15 s (1,408 irreducible k-points) on 4 vCPUs (AMD EPYC), summing to 50 s.", "Together these used 29 vCPU-minutes."]}}